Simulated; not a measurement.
{"formula": "YPd4AuAl2", "space_group": "I4/mmm", "property": "Mössbauer parameters", "of": {"nucleus": "197Au"}, "method": {"name": "r²SCAN", "program": "dft", "known_error": "Those of linear gold(I) were 11 to 38% too small, and those of square-planar gold(III) up to 1.9 mm/s off, most of all where the measured one is near zero."}, "notes": ["Spin–orbit coupling is left out, which can move the gradients at and beside Au. In our tests it moved some heavy elements' by next to nothing, and Bi's in Bi₂Se₃ by over half.", "The line was fitted to shifts from −1.47 to +2.45 mm/s, so one outside that range may be further off."], "structure": {"cell": {"a": 4.205, "c": 14.531}, "sites": [["Y", "2a", 0, 0, 0], ["Pd", "8g", 0, 0.5, 0.1452], ["Au", "2b", 0, 0, 0.5], ["Al", "4e", 0, 0, 0.2526]], "relaxed_in": "r²SCAN", "starting_structure": "a calculated one, made by putting other elements into a structure from the Materials Project or the Crystallography Open Database and relaxing it with the learned potential PET-OMat"}, "values": {"sites": {"Au": {"isomer_shift_mm_per_s": null, "quadrupole_splitting_mm_per_s": -2.55, "Vzz_1e21_V_per_m2": -24.1, "asymmetry": 0, "Vzz_axis": "along c"}}}, "ground_state": {"method": "r²SCAN", "program": "dft", "energy_above_hull_meV_per_atom": 0, "magnetic_order": "none"}, "notes_on_the_results": {"notes": ["The parameters are for atoms at rest. Velocities are for the γ ray of 77.3 keV. The splitting has the sign of eQVzz, for the ground level's tabulated quadrupole moment Q of +547 mb (Stone, IAEA, INDC(NDS)-0833, 2021).", "At Au the isomer shift comes out as +3.57 mm/s.", "By Löwdin's projections in the DFT code, Au's d orbitals hold 9.63 electrons, and dxy + dx²−y² − (dxz + dyz)/2 − dz² is −0.03, with z along the axis of Vzz. These counts move charge from anions to cations, so they compare only between sites with like neighbours, and to about 0.03 electron. A positive imbalance makes Vzz more positive, but uneven p orbitals, which aren't counted, often outweigh it.", "The isomer shift is against a source in Pt, from the density at the nucleus by a straight line that is fitted to the measured shifts of 12 sites. It misses those by nearly a fifth of their range, so the shift isn't given as a value."]}, "run_times": {"this_property": ["r²SCAN single point with electric field gradients (8 atoms, 3,087 k-points): 66 s on 4 vCPUs (Intel Xeon).", "r²SCAN single point with electric field gradients on a coarser k-mesh as a check (8 atoms, 1,728 k-points): 21 s on 4 vCPUs (Intel Xeon).", "r²SCAN single point (8 atoms, 800 k-points): 19 s on 4 vCPUs (AMD EPYC).", "Together these used 7.1 vCPU-minutes."]}}